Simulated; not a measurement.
{"formula": "C7H11Cl3O", "space_group": "P-1", "property": "orbital make-up of the electronic states", "method": {"name": "r²SCAN+rVV10, with Löwdin's projections of the states", "program": "our DFT code", "known_error": "In our tests on 61 crystals, our DFT code and VASP agreed within 0.05 eV on a centre and 1 point on a share nine times in ten, but another choice of orbitals often changes a share by 10 to 60% of itself, and typically moves a centre by 0.1 eV, or by 0.3 for an early metal's d and 0.7 for a metal's p."}, "notes": ["Our DFT code projects the states on free atoms' orbitals, made orthogonal by Löwdin's method, and our own script averages over energy, so counts and shares are approximate.", "A shell's centre is the mean energy of the middle 80% of its filled states, over all its element's atoms, and its marks are the means around their 10% and 90% points. Its count includes its share of the bonds, so a formally empty shell has one too.", "What a shell has below the lowest energy that is counted, as in the 2s bands of N, O and F, is left out, so its count can be short.", "Energies are from the valence-band top, and states are counted down to −12 eV. A shell may have gaps between its marks, so its centre is a mean and needn't be a level. Weight in a distant band can pull a mark far out, and the centre too.", "The shares of the highest filled and the lowest empty state are means over any states that are degenerate with them. Those within 0.3 eV can differ, since a flatter band nearby can outweigh that state.", "The remaining notes are on the crystal's structure and ground state.", "In a crystal of molecules, the gap in r²SCAN+rVV10 was typically 35 to 45% narrower than by G₀W₀ in our tests."], "caution": "Some of these results are doubtful; see the notes after them.", "structure": {"cell": {"a": 5.904, "b": 8.785, "c": 9.393, "alpha": 98, "beta": 100.53, "gamma": 99.05}, "sites": [["C", "2i", -0.0018, 0.3777, 0.3073], ["C", "2i", 0.0265, 0.6485, 0.8591], ["C", "2i", 0.0393, 0.1949, 0.0857], ["C", "2i", 0.2477, 0.3746, 0.3838], ["C", "2i", 0.2766, 0.1785, 0.1659], ["C", "2i", 0.3248, 0.2217, 0.3305], ["C", "2i", 0.4576, 0.1812, 0.7846], ["H", "2i", 0.0481, 0.5101, 0.6548], ["H", "2i", 0.0341, 0.1769, 0.9679], ["H", "2i", 0.0895, 0.8995, 0.8932], ["H", "2i", 0.0874, 0.4472, 0.1104], ["H", "2i", 0.1254, 0.7136, 0.6635], ["H", "2i", 0.2065, 0.6484, 0.9141], ["H", "2i", 0.2227, 0.1256, 0.3682], ["H", "2i", 0.2646, 0.3894, 0.503], ["H", "2i", 0.3669, 0.4732, 0.3621], ["H", "2i", 0.4874, 0.1246, 0.8806], ["H", "2i", 0.5092, 0.2231, 0.3753], ["O", "2i", 0.42, 0.129, 0.1019], ["Cl", "2i", 0.2215, 0.0584, 0.6534], ["Cl", "2i", 0.2853, 0.7941, 0.2879], ["Cl", "2i", 0.3825, 0.3645, 0.8399]], "relaxed_in": "r²SCAN+rVV10", "starting_structure": "a measured one from the Crystallography Open Database"}, "values": {"filled_shells": {"C 2p": {"electrons_per_atom": 2.8, "centre_eV": -4.72, "lower_mark_eV": -8.3, "upper_mark_eV": -2.0}, "H 1s": {"electrons_per_atom": 0.7, "centre_eV": -4.76, "lower_mark_eV": -9.5, "upper_mark_eV": -2.0}, "O 2p": {"electrons_per_atom": 4.6, "centre_eV": -3.25, "lower_mark_eV": -6.5, "upper_mark_eV": -0.1}, "Cl 3p": {"electrons_per_atom": 5.1, "centre_eV": -3.34, "lower_mark_eV": -6.9, "upper_mark_eV": -1.9}}, "shares_within_0.3_eV_of_the_valence_band_top_percent": {"O 2p": 62, "C 2p": 28, "H 1s": 6, "Cl 3p": 1, "the rest": 4}, "shares_within_0.3_eV_of_the_conduction_band_bottom_percent": {"Cl 3p": 40, "C 2p": 16, "H 1s": 3, "O 2p": 2, "the rest": 40}, "shares_of_the_highest_filled_state_percent": {"O 2p": 61, "C 2p": 28, "H 1s": 6, "Cl 3p": 2, "the rest": 3}, "shares_of_the_lowest_empty_state_percent": {"Cl 3p": 39, "C 2p": 18, "H 1s": 3, "O 2p": 2, "the rest": 39}}, "ground_state": {"method": "r²SCAN+rVV10", "program": "our DFT code", "energy_above_hull_meV_per_atom": 155, "magnetic_order": "none"}, "notes_on_the_results": {"notes": ["The rest of the states lies in shells that aren't named, such as most elements' outer s, or in no orbital, as between the atoms. At the conduction-band bottom it is so large that the named shells are a poor description.", "The remaining notes are on the crystal's structure and ground state.", "Its volume ends 8% smaller than in the measured structure from which it began. The calculation leaves out thermal and zero-point expansion."]}, "run_times": {"this_property": ["Our DFT code, r²SCAN+rVV10 single point with density of states (44 atoms, 45 k-points, 420-point k-mesh for the density of states): 54 s on 16 vCPUs (AMD EPYC)."]}}